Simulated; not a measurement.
{"formula": "Zr3Fe8Co", "space_group": "R3m", "property": "electric field gradients and quadrupole couplings", "method": {"name": "r²SCAN", "program": "dft", "known_error": "In our tests on 74 crystals, none a known magnet or with a U, 83 quadrupole couplings lay typically 10% from the measured ones, but small ones can be far off, and in four salts with nearly degenerate d orbitals Fe's Mössbauer splittings were mostly 1.6 to 3 times too large."}, "notes": ["The gradients are for atoms at rest. Vzz is the tensor's principal value of largest size. A coupling is the size of eQVzz/h, for the isotope's tabulated quadrupole moment Q (Stone, IAEA, INDC(NDS)-0833, 2021). A site's number counts its element's sites in the structure's order.", "The gradients are those of the magnetic state, whose order, uneven filling of the orbitals or slight distortion can give a site a gradient or an asymmetry that the structure's symmetry forbids. Where it makes a site's atoms differ, the largest is given. An NQR line leaves out the hyperfine field of that order, which would split it.", "The remaining notes are on the crystal's structure and ground state.", "r²SCAN puts the magnetic metals Cr, Fe and Co too low in energy beside many of their compounds, so one that has been made can seem unstable, most of all where that element is among its competing phases.", "r²SCAN can give a metal moments that are too large, or that the real one lacks, and can choose the wrong order."], "structure": {"cell": {"a": 4.93, "c": 24.185}, "sites": [["Zr", "3a", 0, 0, 0], ["Zr", "3a", 0, 0, 0.1288], ["Zr", "3a", 0, 0, 0.511], ["Fe", "3a", 0, 0, 0.3161], ["Fe", "3a", 0, 0, 0.8165], ["Fe", "9b", 0.1672, 0.8328, 0.3987], ["Fe", "9b", 0.1671, 0.8329, 0.9007], ["Co", "3a", 0, 0, 0.6314]], "relaxed_in": "r²SCAN", "starting_structure": "a calculated one from the Alexandria database"}, "values": {"sites": {"Zr1": {"Vzz_1e21_V_per_m2": 0.34, "asymmetry": 0.0, "isotope": "91Zr", "quadrupole_coupling_size_MHz": 1.46, "highest_NQR_line_MHz": 0.438}, "Zr2": {"Vzz_1e21_V_per_m2": -0.44, "asymmetry": 0.0, "isotope": "91Zr", "quadrupole_coupling_size_MHz": 1.89, "highest_NQR_line_MHz": 0.568}, "Zr3": {"Vzz_1e21_V_per_m2": 0.93, "asymmetry": 0.0, "isotope": "91Zr", "quadrupole_coupling_size_MHz": 3.95, "highest_NQR_line_MHz": 1.18}, "Fe1": {"Vzz_1e21_V_per_m2": -7.63, "asymmetry": 0.0}, "Fe2": {"Vzz_1e21_V_per_m2": -5.79, "asymmetry": 0.0}, "Fe3": {"Vzz_1e21_V_per_m2": -6.37, "asymmetry": 0.0}, "Fe4": {"Vzz_1e21_V_per_m2": -5.67, "asymmetry": 0.25}, "Co": {"Vzz_1e21_V_per_m2": -1.96, "asymmetry": 0.0, "Vzz_axis": "along c (towards a neighbouring Zr)", "isotope": "59Co", "quadrupole_coupling_size_MHz": 19.9, "highest_NQR_line_MHz": 4.26}}}, "ground_state": {"method": "r²SCAN", "program": "dft", "energy_above_hull_meV_per_atom": 80, "magnetic_order": "ferrimagnetic"}, "notes_on_the_results": {"notes": ["By Löwdin's projections, Co's d orbitals hold 7.67 electrons, and dxy + dx²−y² − (dxz + dyz)/2 − dz² is −0.05, with z along the axis of Vzz. These counts move charge from anions to cations, so they compare only between sites with like neighbours, and to about 0.03 electron. A positive imbalance makes Vzz more positive, but uneven p orbitals, which aren't counted, often outweigh it.", "At Zr1, Zr2, Zr3, Fe1, Fe2, Fe3 and Fe4, a coarser mesh of k-points may change the gradient by up to a quarter, or by 0.04 × 10²¹ V/m² where it is small."]}, "run_times": {"this_property": ["r²SCAN single point with electric field gradients, 2 runs (12 atoms, spin-polarised): 59 s (500 k-points) and 2.5 min (1,323 k-points) on 16 vCPUs (AMD EPYC).", "r²SCAN single point (12 atoms, 500 k-points, spin-polarised): 82 s on 16 vCPUs (AMD EPYC).", "Together these used 78 vCPU-minutes."]}}